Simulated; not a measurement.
{"formula": "Bi2O2(SeO3)", "space_group": "Aem2", "property": "quasiparticle band gap", "method": {"name": "G₀W₀ from r²SCAN, without phonons or spin–orbit coupling, but for the values that name the coupling", "program": "dft", "known_error": "In our tests on nine simple compounds of Tl, Pb or Bi, G₀W₀ from r²SCAN was 0.3 eV too wide on average with spin–orbit coupling."}, "notes": ["For the gap with spin–orbit coupling, each band edge is moved as the coupling moves it in r²SCAN.", "Excitons absorb light below this gap: by some tens of meV in a covalent semiconductor, by up to several tenths of an eV in an oxide, and by 1 to 4 eV where molecular ions or separate groups, such as NO₂⁻ or VO₄³⁻, hold them.", "The DFT code gives the quasiparticle levels, and our own scripts extrapolate them in plane waves and k-points and interpolate them onto a denser mesh of k-points.", "Coordinates of k are in the reciprocal axes of the conventional cell."], "caution": "The crystal's structure or ground state is in some doubt; see the notes after the results.", "structure": {"cell": {"a": 11.324, "b": 16.244, "c": 5.475}, "sites": [["Bi", "4c", 0.1193, 0.25, 0], ["Bi", "4c", 0.379, 0.25, 0.4682], ["Bi", "8d", 0.1113, 0.0851, 0.4653], ["Se", "8d", 0.3599, 0.0852, 0.9533], ["O", "4a", 0, 0, 0.2499], ["O", "4c", 0.2045, 0.25, 0.3635], ["O", "8d", 0.0109, 0.1625, 0.1958], ["O", "8d", 0.2301, 0.0548, 0.0796], ["O", "8d", 0.3029, 0.1565, 0.7525], ["O", "8d", 0.4221, 0.1452, 0.1732]], "relaxed_in": "r²SCAN+rVV10", "starting_structure": "a measured one from the Crystallography Open Database"}, "values": {"band_gap_eV": 4.6, "gap_type": "direct, or nearly so", "valence_top_at": "zone-boundary point k = (0.5, 1, 0)", "conduction_bottom_at": "zone-boundary point k = (0.5, 1, 0)", "least_direct_gap_eV": 4.6, "numerical_error_eV": 0.11, "quasiparticle_weight_at_valence_top": 0.77, "quasiparticle_weight_at_conduction_bottom": 0.82, "gap_between_the_same_states_in_r²SCAN_eV": 3.38, "gap_between_the_same_states_with_bare_exchange_eV": 10.8, "band_gap_with_spin_orbit_eV": 4.23, "gap_type_with_spin_orbit": "indirect, but nearly direct", "conduction_bottom_with_spin_orbit_at": "zone-boundary point k = (0.5, 0, 0)", "least_direct_gap_with_spin_orbit_eV": 4.31}, "ground_state": {"method": "r²SCAN+rVV10", "program": "dft", "energy_above_hull_meV_per_atom": 0, "band_gap_eV": 3.32, "band_gap_with_spin_orbit_eV": 2.98, "magnetic_order": "none"}, "notes_on_the_results": {"notes": ["G₀W₀ starts from r²SCAN without rVV10, whose gap on this structure is 3.35 eV.", "Other k-points, in another valley or along a flat band, lie so near an edge in energy that whether the gap is direct is too close to tell. Taken at face value, the valence band is about as high at a point near k = (0.41, 0.92, 0.21) as at the zone-boundary point k = (0.5, 1, 0), and the conduction band is about as high at the zone-boundary point k = (0.5, 0, 0) as at the zone-boundary point k = (0.5, 1, 0).", "On 12 k-points, with the screening and the empty bands cut off at 100 eV, G₀W₀'s gap is an unconverged 4.20 eV. Extrapolating the mesh, from 6 and 12 points, changes that by −0.01 eV. Extrapolating the basis, by runs with harder PAW files and cutoffs of up to 260 eV on a coarser mesh, and by a remainder that is fitted to higher cutoffs in small cells, changes it by +0.41 eV. An edge lies between the mesh's points, where the correction is interpolated. The numerical error is about ±0.11 eV, mostly from the basis.", "The remaining notes are on the crystal's structure and ground state.", "The ground state's band edges weren't searched for again with spin–orbit coupling, so its gap with that may be too wide."]}, "run_times": {"this_property": ["G₀W₀@r²SCAN quasiparticle energies with their ground state, 4 runs (32 atoms): from 39 s (6 k-points, 1,295 bands, 100 eV screening cutoff) to 1.8 min (3 k-points, 2,607 bands, 165 eV screening cutoff) on 16 vCPUs (AMD EPYC), summing to 4.7 min.", "G₀W₀@r²SCAN quasiparticle energies with their ground state (32 atoms, 3 k-points, 1,295 bands, 100 eV screening cutoff): 85 s on 4 vCPUs (AMD EPYC).", "G₀W₀@r²SCAN quasiparticle energies with their ground state (32 atoms, 3 k-points, 4,978 bands, 260 eV screening cutoff): 4.3 min on 60 vCPUs (Intel Xeon).", "r²SCAN+rVV10 single point with band energies, 2 runs (32 atoms, 24 k-points): 25 s (bands at 4 k-points) and 37 s (bands at 1 k-point) on 4 vCPUs.", "r²SCAN single point, 2 runs (32 atoms): 33 s (24 k-points) and 1.7 min (96 k-points) on 4 vCPUs (Intel Xeon 6975P-C).", "r²SCAN single point with band energies, 4 runs (32 atoms, 24 k-points): from 28 s (bands at 1 k-point) to 1.9 min (bands at 50 k-points) on 4 vCPUs, summing to 4.7 min.", "r²SCAN+SOC single point with band energies (32 atoms, 24 k-points, with a search for the band edges over many further k-points): 5 s on one H100 GPU.", "Together these used 6.1 vCPU-hours and 5 s of an H100."]}}